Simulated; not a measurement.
{"formula": "Mg2SiO4", "space_group": "Fd-3m", "property": "orbital make-up of the electronic states", "method": {"name": "r²SCAN, with Löwdin's projections of the states", "program": "our DFT code", "known_error": "In our tests on 61 crystals, our DFT code and VASP agreed within 0.05 eV on a centre and 1 point on a share nine times in ten, but another choice of orbitals often changes a share by 10 to 60% of itself, and typically moves a centre by 0.1 eV, or by 0.3 for an early metal's d and 0.7 for a metal's p."}, "notes": ["Our DFT code projects the states on free atoms' orbitals, made orthogonal by Löwdin's method, and our own script averages over energy, so counts and shares are approximate.", "A shell's centre is the mean energy of the middle 80% of its filled states, over all its element's atoms, and its marks are the means around their 10% and 90% points. Its count includes its share of the bonds, so a formally empty shell has one too.", "What a shell has below the lowest energy that is counted, as in the 2s bands of N, O and F, is left out, so its count can be short.", "Energies are from the valence-band top, and states are counted down to −12 eV. A shell may have gaps between its marks, so its centre is a mean and needn't be a level. Weight in a distant band can pull a mark far out, and the centre too.", "The shares of the highest filled and the lowest empty state are means over any states that are degenerate with them. Those within 0.3 eV can differ, since a flatter band nearby can outweigh that state.", "The remaining notes are on the crystal's structure and ground state.", "A real form can lie above another if it is made at high pressure or temperature. DFT can also misrank two forms, as r²SCAN puts rutile above anatase, and hcp Co above bcc.", "The gap in r²SCAN is typically 20 to 30% too narrow, by our tests."], "caution": "Some of these results are doubtful; see the notes after them.", "structure": {"origin_choice": 2, "cell": {"a": 8.061}, "sites": [["Mg", "16c", 0, 0, 0], ["Si", "8b", 0.375, 0.375, 0.375], ["O", "32e", 0.2558, 0.2558, 0.2558]], "relaxed_in": "r²SCAN", "starting_structure": "a calculated one from the Materials Project"}, "values": {"filled_shells": {"Si 3p": {"electrons_per_atom": 0.9, "centre_eV": -3.92, "lower_mark_eV": -4.9, "upper_mark_eV": -2.1}, "O 2p": {"electrons_per_atom": 5.4, "centre_eV": -2.15, "lower_mark_eV": -5.0, "upper_mark_eV": -0.3}}, "shares_within_0.3_eV_of_the_valence_band_top_percent": {"O 2p": 98, "the rest": 2}, "shares_within_0.3_eV_of_the_conduction_band_bottom_percent": {"O 2p": 3, "the rest": 97}, "shares_of_the_highest_filled_state_percent": {"O 2p": 98, "the rest": 1}, "shares_of_the_lowest_empty_state_percent": {"O 2p": 1, "the rest": 99}}, "ground_state": {"method": "r²SCAN", "program": "our DFT code", "energy_above_hull_meV_per_atom": 55, "magnetic_order": "none"}, "notes_on_the_results": {"notes": ["The rest of the states lies in shells that aren't named, such as most elements' outer s, or in no orbital, as between the atoms. At the conduction-band bottom it is so large that the named shells are a poor description. Most metals' empty p shells aren't projected on, so their neighbours' counts and shares take in part of that weight.", "The remaining notes are on the crystal's structure and ground state.", "The crystal lies 55 meV per atom above another structure of this formula, a measured one (COD 9014297) in space group Pnma."]}, "run_times": {"this_property": ["Our DFT code, r²SCAN single point with density of states (14 atoms, 6×6×6 k-mesh, 12×12×12 k-mesh for the density of states): 3 s on 16 vCPUs (AMD EPYC)."]}}